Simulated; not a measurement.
{"formula": "V3Sn", "space_group": "Pm-3n", "property": "relaxed structure and ground state", "method": {"name": "LAK", "program": "VASP 6.6.1", "in_general": "The crystal is relaxed with density functional theory in VASP, a plane-wave PAW code, using LAK, a meta-GGA functional, with spin. DFT starts from a learned potential's guess (PET-MAD or PET-OMat) where that lies near the starting structure, and from the starting structure too where the guess goes far. A few collinear magnetic orders are tried wherever a moment survives, and the relaxation keeps the starting symmetry unless such an order lowers it. All this is at 0 K, for perfectly ordered crystals, without zero-point energy, spin–orbit coupling, a Hubbard U or long-range dispersion forces. VASP gives the energies, forces and stresses, and our own optimiser moves the atoms and the cell, with the stress corrected for the finite cutoff."}, "structure": {"cell": {"a": 5.115}, "sites": [["V", "6c", 0.25, 0, 0.5], ["Sn", "2a", 0, 0, 0]], "relaxed_in": "LAK", "starting_structure": "a measured one from the Crystallography Open Database", "before_relaxation": {"space_group": "Pm-3n", "cell": {"a": 4.97}, "sites": [["V", "6c", 0.25, 0, 0.5], ["Sn", "2a", 0, 0, 0]]}}, "values": {"volume_Å3_per_atom": 16.73, "density_g_per_cm3": 6.74, "formation_energy_eV_per_atom": -0.104, "band_gap_eV": 0.08, "least_direct_gap_eV": 0.33, "magnetic_order": "antiferromagnetic", "net_spin_moment_μB_per_formula_unit": 0.0, "largest_atomic_spin_moment_μB": 1.7}, "measured": ["Measured at an unlisted temperature: a = 4.970 Å (Kanematsu, Transactions of the Japan Institute of Metals, 1986; COD 1540204). The relaxed volume is 9.0% larger."], "notes_on_the_results": {"notes": ["Relaxed V₃Sn: space group Pm-3n, 8 atoms in the primitive cell, 16.73 Å³ per atom, 6.74 g/cm³", "Neighbours: V has 10 V (2 at 2.56 and 8 at 3.13 Å) and 4 Sn at 2.86 Å. Sn has 12 V at 2.86 Å [icosahedron].", "Formation energy: −0.104 eV per atom, from bcc V (space group Im-3m, antiferromagnetic in LAK, unlike the real metal) and grey Sn (space group Fd-3m).", "Magnetism: antiferromagnetic, with no net moment. Spins are opposed in all of the V–V pairs at 2.56 Å and in half at 3.13 Å. The spins form alternating (111) layers, 1.5 Å apart. The moments within atomic spheres, whose radii are about 0.4 of each atom's shortest bond and so grow with it, are V ±1.70 μB.", "This is the lowest state found from 17 collinear starts (two more did not converge). On one structure close to the final one, rougher runs with fewer k-points give the states these energies in meV per V, by the share of V–V pairs that are opposed: this order (all at 2.56 Å and half at 3.13 Å), −182; 2/3 at 2.56 Å and 2/3 at 3.13 Å, −146; half at 2.56 Å and half at 3.13 Å, −45; none at 2.56 Å and 2/3 at 3.13 Å (0.5 to 1.4 μB on V), −11.3; parallel (0.1 μB on V), 0. With each relaxed and with the full k-points, this state lies 147 meV per V below the state without moments. The list leaves out further states, from +1.5 up.", "This order strains the crystal by up to 0.3% and shifts atoms by up to 0.04 Å, which is averaged out in the structure above.", "Band gap (LAK): 0.08 eV, indirect, from a point near k = (0.2, 0.2, 0.2) to a point near k = (0.48, 0.31, 0.31). The least direct gap is 0.33 eV, at a point near k = (0.23, 0.23, 0.22). Here k is in the reciprocal axes of the conventional cell."]}, "run_times": {"this_calculation": ["VASP, LAK single point, 18 runs: from 2.0 min (8 atoms, 54 k-points, spin-polarised, light settings) to 46 min (16 atoms, 128 k-points, spin-polarised, light settings) on 4 vCPUs (AMD EPYC), summing to 3.8 h.", "VASP, LAK single point, 4 runs (16 atoms, 128 k-points, spin-polarised, light settings): 18 to 62 min each on 16 vCPUs, summing to 2.6 h.", "The learned potential PET-OMat, finite-difference Hessian to precondition DFT's relaxation, 6 runs: from 10 s to 13 s (both of those: 8 atoms) on 4 vCPUs, summing to 66 s.", "VASP, LAK relaxation, 5 runs (spin-polarised): from 7.1 min (8 atoms, 128 k-points, 4 steps) to 37 min (16 atoms, 72 k-points, 6 steps) on 16 vCPUs, summing to 76 min.", "VASP, LAK relaxation (8 atoms, 128 k-points, 4 steps): 8.2 min on 4 vCPUs (AMD EPYC).", "VASP, LAK single point, with its SCF unconverged, 2 runs (8 atoms, 256 k-points, spin-polarised, light settings): 1.8 to 1.9 h each on 4 vCPUs (AMD EPYC).", "VASP, LAK single point, with its SCF unconverged, 2 runs (16 atoms, 128 k-points, spin-polarised, light settings): 2.5 to 3.0 h each on 16 vCPUs (AMD EPYC).", "VASP, check of an input that wasn't run, unfinished: 2 s on 4 vCPUs (AMD EPYC).", "VASP, check of an input that wasn't run, unfinished: 2 s on 16 vCPUs (Intel Xeon).", "VASP, LAK single point with band energies (8 atoms, 128 k-points, bands at 198 k-points, spin-polarised): 13 min on 16 vCPUs (AMD EPYC).", "Together these used 185 vCPU-hours."]}}